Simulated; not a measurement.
{"material": "amorphous Si₇₀N₂₂H₈ at 2.144 g/cm³", "nominal_atomic_percent": {"H": 8.0, "N": 22.0, "Si": 70.0}, "how_its_cells_were_made": "Learned potentials (NEPs) cooled 6 melts of about 107 atoms (starting temperature 3000 to 3600 K) at 6.7 to 110 K/ps, at the stated density. Of several coolings of each, the amorphous one of lowest energy was annealed by the learned potential PET-MAD. The amorphous ones were 6 from NEP89. VASP, in r²SCAN+rVV10 without spin, then relaxed each glass's atoms at 0 K. Springs hindered gas molecules from forming while it was hot. The density is an input. So fast a quench leaves far more dangling bonds than a real film has, and the composition may really crystallise or unmix.", "cell": "Number 1 of 6. One cell's values scatter about the glass's.", "atoms_in_the_cell": {"H": 9, "N": 23, "Si": 74}, "structure": {"method": "A learned potential's quench, last relaxed in r²SCAN+rVV10 by our DFT code.", "cubic_cell_side_angstrom": 12.312, "positions_angstrom": {"H": [[10.97, 1.33, 2.94], [4.23, 2.71, 9.48], [12.0, 2.14, 10.74], [8.13, 2.63, 2.54], [5.32, 12.24, 11.06], [1.91, 2.93, 9.89], [5.81, 2.62, 8.24], [6.34, 5.24, 11.73], [4.06, 6.86, 9.93]], "N": [[9.99, 3.64, 9.89], [8.55, 3.7, 0.18], [8.35, 6.53, 0.63], [5.69, 10.02, 9.78], [8.69, 7.79, 3.19], [9.15, 11.07, 6.26], [7.33, 4.49, 9.72], [7.89, 5.8, 5.13], [9.19, 5.67, 8.14], [10.83, 1.14, 6.57], [5.92, 7.83, 11.63], [4.17, 10.18, 12.22], [10.92, 5.0, 1.44], [11.14, 3.83, 7.26], [10.77, 5.54, 4.38], [8.32, 3.11, 7.62], [8.04, 0.9, 6.24], [9.52, 0.06, 8.9], [8.52, 5.0, 2.85], [7.69, 2.0, 10.17], [9.31, 3.22, 5.15], [7.34, 7.57, 9.14], [4.5, 7.5, 9.27]], "Si": [[3.57, 11.12, 1.3], [1.6, 2.52, 6.43], [5.56, 6.2, 2.41], [7.3, 11.56, 2.93], [3.12, 2.14, 10.3], [3.59, 7.52, 2.02], [2.44, 9.52, 2.63], [1.83, 5.8, 2.51], [6.29, 10.18, 6.47], [11.11, 10.4, 3.53], [11.68, 7.03, 11.24], [4.56, 10.97, 10.75], [5.04, 8.79, 0.52], [8.59, 9.44, 6.49], [2.78, 12.16, 9.62], [5.7, 3.36, 5.41], [0.19, 0.53, 6.66], [12.01, 5.06, 12.28], [10.9, 11.61, 9.83], [3.6, 7.58, 7.78], [0.35, 3.01, 4.35], [7.64, 6.41, 3.49], [2.61, 6.37, 4.7], [1.99, 0.57, 0.97], [2.86, 3.7, 2.29], [4.18, 12.13, 7.73], [8.11, 11.11, 11.74], [6.61, 6.45, 0.22], [1.85, 1.69, 3.1], [5.47, 2.18, 1.46], [11.83, 5.04, 3.03], [0.23, 10.84, 5.41], [9.69, 4.03, 8.2], [3.89, 9.91, 6.67], [3.93, 1.73, 6.21], [0.44, 9.39, 7.39], [1.52, 6.24, 7.98], [7.96, 0.27, 9.82], [10.77, 0.05, 2.17], [7.92, 2.58, 6.01], [0.16, 9.89, 1.6], [6.28, 11.25, 8.58], [10.82, 8.68, 0.29], [8.81, 8.56, 8.74], [9.19, 4.78, 4.43], [7.1, 2.99, 8.85], [12.18, 7.53, 8.98], [10.26, 6.98, 7.77], [4.52, 6.6, 5.89], [5.91, 8.26, 9.93], [6.56, 5.5, 6.29], [5.12, 0.12, 2.58], [7.54, 5.87, 8.61], [7.12, 9.78, 1.27], [0.99, 7.38, 6.03], [11.05, 6.97, 5.42], [9.14, 5.04, 1.24], [5.09, 3.91, 3.07], [3.37, 2.41, 0.31], [8.67, 0.18, 1.23], [3.46, 0.44, 4.28], [9.45, 0.24, 7.12], [11.67, 3.56, 10.38], [10.86, 2.75, 5.87], [0.42, 3.96, 8.08], [12.21, 11.95, 0.32], [2.53, 10.57, 4.78], [8.8, 8.07, 1.44], [9.67, 8.62, 4.43], [0.69, 11.52, 8.61], [8.48, 3.51, 10.76], [7.82, 2.35, 1.11], [9.77, 9.76, 10.71], [7.71, 11.73, 5.39]]}}, "density": {"method": "It's an input.", "g_per_cm3": 2.14}, "pressure": {"method": "The static pressure at that density, in r²SCAN+rVV10 by our DFT code.", "known_error": "It was within 1.5 GPa of VASP's in 19 films. It depends on the quench, and isn't a prediction of a deposited film's stress.", "gpa": -4.9}, "thermal_conductivity": {"method": "Calculated by the harmonic theory of Allen and Feldman, in r²SCAN+rVV10 without spin, by our plane-wave PAW DFT code. That relaxed the cell's atoms again at its volume, to 0.003 eV/Å, and found its force constants by perturbation theory, at 500 eV and the k-point (¼, ¼, ¼). They were interpolated to 4×4×4 wavevectors, with the long-ranged forces of the Born charges. A mode's diffusivity sums its couplings to the others by the heat flux, and we gave that sum's delta function a Gaussian's standard deviation of 1.2 meV, which is four spacings of the lower half of the modes. The modes have Bose–Einstein statistics, and the structure is frozen at every temperature. Anharmonicity, the long free paths of sound waves, any electrons' heat and a film's interfaces are left out.", "known_error": "It failed its check, and can read far too low. For 17 films of silicon nitride, silicon and carbon at room temperature, it gave a median 0.7 of the measured value, and 0.4 to 1.0 for eight in ten. It told them apart no better than one constant does. Hydrogenated silicon came out at a third of the measured value, and a bulk diamond-like carbon at under a tenth. Three carbon films read 0.8 to 1.5 at room temperature, and 0.4 to 0.9 at 100 K.", "cautions": ["Some of these results are doubtful; see the notes after them."], "at_300_k_w_per_m_k": 0.67, "along_x_y_and_z_at_300_k_w_per_m_k": [0.654, 0.666, 0.691], "by_temperature_w_per_m_k": {"100 K": 0.373, "150 K": 0.508, "200 K": 0.589, "250 K": 0.638, "300 K": 0.67, "400 K": 0.708, "500 K": 0.728, "600 K": 0.739}, "notes_on_the_results": {"cautions": ["In this cell, halving or doubling the Gaussian changes the value at 100 K by 15%."]}}, "dielectric_response": {"method": "Perturbation theory in r²SCAN+rVV10 by our DFT code, on a shifted 2×2×2 mesh, with the ions' part from the harmonic modes at Γ. One soft mode can dominate that part in a cell.", "known_error": "These weren't checked against measurements, and defect levels in a quenched cell's gap can inflate them. In 16 cells the electronic constant was a median 7% above that of a method in VASP, and the static one 11%.", "electronic_dielectric_constant": 11.5, "static_dielectric_constant": 14.0, "mean_born_charges_e": {"H": -0.52, "N": -3.24, "Si": 1.07}}, "run_times": ["r²SCAN+rVV10 relaxation, perturbation theory with a field and Allen–Feldman sums in our DFT code (106 atoms): 1,804 s on 16 vCPUs (AMD EPYC)."]}